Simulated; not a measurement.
{"formula": "KHoP4O12", "space_group": "C2/c", "property": "surface energy and band edges", "of": {"face": "(1 1 0)", "termination": "O, with Ho at 0.20 Å beneath it as cut"}, "method": {"name": "r²SCAN on a slab, with HSE06 for the band edges that are marked so", "program": "our DFT code", "known_error": "In our tests on ten faces, ionisation energies were on average 0.4 eV off in HSE06 and 0.8 in r²SCAN, and up to 1.1 and 1.7 too low (MgO), and seven faces' affinities 0.3 and 0.4 eV off on average, and up to 0.9 and 1.2; the surface energy is untested."}, "notes": ["The band edges are the crystal's own, and leave out the face's states in the gap.", "The cut breaks 8.1 Ho–O (2.33 to 2.38 Å) and 8.1 K–O (2.73 to 3.37 Å) bonds per nm², for the two new faces together.", "The band edges leave out the 4f levels of Ho, which may really lie in the gap and set the ionisation energy or the affinity.", "The slab is bare and stoichiometric. A learned potential (PET-OMat) chose its cut and starting positions, from which r²SCAN relaxed it, with its middle held. A reconstruction may have been missed.", "The remaining notes are on the crystal's structure and ground state.", "Ho is calculated as trivalent, with its 4f electrons held in the core, so their moment and levels are left out. Its PAW file is pslibrary's, regenerated with an added f projector that was set by agreement with VASP.", "The gap in r²SCAN is usually too narrow, but the 4f levels that are left out, above all Pr's and Tb's, can really lie inside a wide gap, and make the real one narrower still."], "caution": "Some of these results are doubtful; see the notes after them.", "structure": {"cell": {"a": 7.796, "b": 12.299, "c": 10.398, "beta": 111.1}, "sites": [["K", "4e", 0, 0.1837, 0.25], ["Ho", "4e", 0, 0.8809, 0.25], ["P", "8f", 0.0427, 0.3282, 0.9972], ["P", "8f", 0.2198, 0.4766, 0.4395], ["O", "8f", 0.0561, 0.2414, 0.6018], ["O", "8f", 0.0676, 0.429, 0.91], ["O", "8f", 0.0995, 0.3702, 0.4334], ["O", "8f", 0.1444, 0.01, 0.4176], ["O", "8f", 0.2135, 0.3003, 0.1149], ["O", "8f", 0.2195, 0.0289, 0.6796]], "relaxed_in": "r²SCAN", "starting_structure": "a calculated one from the Materials Project", "slab": {"atoms": 108, "thickness_A": 18.8, "surface_cell": {"a": 7.28, "b": 10.4, "gamma": 101.1}}}, "values": {"surface_energy_J_per_m2": 0.61, "ionisation_energy_eV": 7.37, "electron_affinity_eV": 1.08, "ionisation_energy_hse06_eV": 8.23, "electron_affinity_hse06_eV": 0.76, "gap_at_face_eV": 5.56, "filled_surface_states_above_valence_top_eV": 0.44, "empty_surface_states_below_conduction_bottom_eV": 0.29, "tensile_surface_stress_averaged_over_directions_N_per_m": -0.4, "outer_atoms_move_out_from_slab_middle_A": {"O": 0.11}}, "ground_state": {"method": "r²SCAN", "program": "our DFT code", "energy_above_hull_meV_per_atom": 0, "magnetic_order_without_4f_moments": "none"}, "notes_on_the_results": {"notes": ["The lowest of the face's empty states lies only 1.37 eV under the vacuum level, and so may reach well outside the face.", "The gap is wider than any in our tests, so the band edges may be off by more than in those.", "The surface stress isn't converged with thickness: a thinner slab gives -0.1 N/m."]}, "run_times": {"this_property": ["The learned potential PET-OMat, first guess at the structure, which DFT may not use (36 atoms): 11 s on 4 vCPUs (Intel Xeon).", "The learned potential PET-OMat, screening and relaxations of candidate slabs, 4 runs: from 3.7 min (at most 128 atoms, 1 face) to 16 min (at most 128 atoms, 12 faces) on 16 vCPUs, summing to 32 min.", "Our DFT code, r²SCAN relaxation in a fixed cell, 4 runs (6 k-points, cell with vacuum): from 50 s (72 atoms, 8 steps) to 1.7 min (108 atoms, 9 steps) on 16 vCPUs (Intel Xeon), summing to 5.2 min.", "Our DFT code, r²SCAN single point, 6 runs: from 21 s (72 atoms, 4 k-points, cell with vacuum) to 74 s (108 atoms, 6 k-points, cell with vacuum) on 16 vCPUs (Intel Xeon), summing to 3.5 min.", "Our DFT code, r²SCAN single point, 2 runs (36 atoms, 24 k-points): 30 to 31 s each on 4 vCPUs (Intel Xeon).", "Our DFT code, r²SCAN single point with band energies (108 atoms, 6 k-points, bands at 17 k-points, cell with vacuum): 1.8 min on 16 vCPUs (Intel Xeon).", "Our DFT code, r²SCAN single point with band energies, 2 runs (36 atoms, bands at 1 k-point): 17 s (12 k-points) and 18 s (18 k-points) on 4 vCPUs (Intel Xeon).", "Our DFT code, HSE06 single point with band energies (36 atoms, 12 k-points, bands at 2 k-points): 2.7 min on 16 vCPUs (Intel Xeon).", "Our DFT code, HSE06 single point (72 atoms, 4 k-points, cell with vacuum): 15 min on 16 vCPUs (AMD EPYC).", "Together these used 16 vCPU-hours.", "These runs were for 3 cuts of its faces together."]}}